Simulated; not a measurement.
{"formula": "KPbCuBr5", "space_group": "C2/c", "property": "magnetic ground state among collinear orders", "method": {"name": "r²SCAN+U+rVV10 (U = 3 eV on Cu)", "program": "dft", "known_error": "It can choose the wrong order, or give one to a crystal that really has none, and on three antiferromagnets of divalent Cu in our tests, r²SCAN with a U made the strongest coupling 1.3 to 1.9 times the measured one. Its competing phases and elements may have used any of our builds. Put on one zero, their energies agreed within 0.13 meV per atom in nine of ten, but about one magnetic run in fifty ended in another state."}, "notes": ["The moments are spins alone, and a site's is that within a sphere whose radius is about 0.4 of its atom's shortest bond.", "A label such as Br2 counts that element's sites, in the structure's order.", "The values with spin–orbit coupling rest on a further run, with no atom moved and the spins started along c. All the others leave it out.", "In our tests on five chlorides and bromides, the gap in r²SCAN with a U was up to 1.5 eV too narrow.", "Where Cu is beyond divalent, the gap and the moments can be false: r²SCAN with a U gave both to LaCuO₃, whose films are paramagnetic metals (Wang et al., arXiv:2504.07369, 2025)."], "caution": "Some of these results are doubtful; see the notes after them.", "structure": {"cell": {"a": 8.818, "b": 13.031, "c": 10.365, "beta": 113.69}, "sites": [["K", "4e", 0, 0.3468, 0.25], ["Pb", "4a", 0, 0, 0], ["Cu", "4e", 0, 0.6758, 0.25], ["Br", "4e", 0, 0.1018, 0.25], ["Br", "8f", 0.1011, 0.2142, 0.6171], ["Br", "8f", 0.1478, 0.4413, 0.9369]], "relaxed_in": "r²SCAN+U+rVV10 (U = 3 eV on Cu)", "starting_structure": "a calculated one from the Alexandria database"}, "values": {"magnetic_order": "antiferromagnetic", "kind_of_order_is_decided_in_this_method": true, "net_moment_μB_per_formula_unit": 0.0, "site_moments_μB": {"Cu": [0.46, -0.46], "Br2": [0.06, -0.06], "Br3": [0.06, -0.06]}, "with_spin_orbit": {"sizes_of_spin_moments_μB": {"Cu": 0.45}}, "without_it_on_the_same_k_points": {"sizes_of_spin_moments_μB": {"Cu": 0.46}}, "list_of_orders": [{"order": "the ground state's order (spins opposed in all of the Cu–Cu pairs at 5.63 Å and all at 6.92 Å)", "energy_meV_per_magnetic_atom": -11.8}, {"order": "spins opposed in half of the Cu–Cu pairs at 5.63 Å and none at 6.92 Å", "energy_meV_per_magnetic_atom": -8.5}, {"order": "spins opposed in none of the Cu–Cu pairs at 5.63 Å and all at 6.92 Å", "energy_meV_per_magnetic_atom": -7.6}, {"order": "spins opposed in all of the Cu–Cu pairs at 5.63 Å and half at 6.92 Å", "energy_meV_per_magnetic_atom": -6.7}, {"order": "parallel spins", "energy_meV_per_magnetic_atom": 0}]}, "ground_state": {"method": "r²SCAN+U+rVV10", "program": "dft", "energy_above_hull_meV_per_atom": 86}, "notes_on_the_results": {"notes": ["By their coarse meshes of k-points, the list's energies can be several meV off.", "Spins are opposed in all of the Cu–Cu pairs at 5.63 Å and in all at 6.92 Å. The spins form alternating (001) layers, 4.7 Å apart.", "This is the lowest state found from ten collinear starts. The list's distances and energies, per Cu, are from rougher runs with fewer k-points, on the structure relaxed from parallel spins. With the full k-points, and relaxed only where that promised a gain, this state lies 10.9 meV per Cu below parallel spins. Relaxing this order promised next to no gain, so its structure is the one to which the parallel start relaxed. The list leaves out further states, from −5.4 up. In the list, the state at 0 is a metal.", "The electrons with a U may settle in several states, and this is the lowest that a search found in this cell."]}}